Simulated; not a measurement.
{"formula": "Sr3CrN4", "space_group": "Pnma", "property": "refractive index and optical absorption", "method": {"name": "r²SCAN by independent particles, moved to HSE06's gap, without excitons, local fields, phonons or spin–orbit coupling", "program": "dft", "known_error": "In our tests on 54 crystals with direct gaps over 1.2 eV, it missed the refractive index measured below the gap by 3% on average, while Abbe numbers were about a quarter too high, and absorption near the edge was often only half the measured."}, "notes": ["The onsets share the error of HSE06's gap. In our tests on eight compounds of Cr, Fe, Co or Ni without moments, HSE06's gap was always wider than the measured one, by 0.5 to 2.3 eV, about as much as it lay above plain r²SCAN's.", "The remaining notes are on the crystal's structure and ground state.", "The gap in r²SCAN is typically 20 to 30% too narrow, by our tests."], "caution": "The crystal's structure or ground state is in some doubt; see the notes after the results.", "structure": {"cell": {"a": 7.412, "b": 8.874, "c": 7.617}, "sites": [["Sr", "4c", 0.1513, 0.25, 0.0693], ["Sr", "8d", 0.0518, 0.5441, 0.2818], ["Cr", "4c", 0.2171, 0.25, 0.5127], ["N", "4c", 0.0014, 0.25, 0.4264], ["N", "4c", 0.2013, 0.25, 0.7425], ["N", "8d", 0.1709, 0.5866, 0.9513]], "relaxed_in": "r²SCAN", "starting_structure": "a calculated one from the Alexandria database"}, "values": {"refractive_index_at_long_wavelengths": 2.46, "electronic_permittivity": 6.07, "refractive_index_at_589_nm": 2.65, "refractive_index_at_589_nm_by_polarisation": {"along a": 2.64, "along b": 2.69, "along c": 2.62}, "birefringence_at_long_wavelengths": 0.052, "birefringence_at_589_nm": 0.071, "abbe_number": null, "onset_of_direct_absorption_at_1_per_μm_eV": 2.91, "onset_above_band_gap_eV": 0.23, "onset_of_direct_absorption_at_10_per_μm_eV": 3.17, "direct_absorption_at_589_nm_per_μm": 0, "efficiency_of_an_ideal_solar_cell_0.5_μm_thick_by_direct_absorption_percent": 5.4}, "ground_state": {"method": "r²SCAN", "program": "dft", "energy_above_hull_meV_per_atom": 38, "magnetic_order": "none"}, "notes_on_the_results": {"notes": ["Every transition is moved up by 0.78 eV, which makes the least direct gap 2.69 eV, as in HSE06. That is also its band gap, to within 0.02 eV.", "The transition across r²SCAN's least direct gap, at Γ, is forbidden or nearly so: its Kane energy 2|p|²/m is under 0.01 eV. The first transition at that point whose mean Kane energy is 1 eV or more lies 1.13 eV higher.", "Some polarisation reaches 1 per μm at 2.88 eV, and at 2.98 eV all of them do, a spread of 0.10 eV. By axis, it is first reached at 2.98 eV along a, 2.88 eV along b and 2.98 eV along c.", "Up to 10 eV, the mean ε₂, smoothed by 0.1 eV, has peaks of 7.4 at 3.7 eV, 6.5 at 5.1 eV and 8.1 at 5.9 eV.", "The mean index rises by 0.1885 from 656 to 486 nm, for an Abbe number of 8.8, which doesn't count, since the crystal absorbs at or near those wavelengths.", "Sunlight (AM1.5G) offers 4.2 mA/cm² above the band gap of 2.68 eV, of which a film 500 nm thick on a mirror, with no reflection at its front, absorbs 2.5. With only the radiative loss of a perfect absorber with that gap, a film's efficiency would be 5.4%.", "The remaining notes are on the crystal's structure and ground state.", "The crystal lies 38 meV per atom above another structure of this formula, a measured one (COD 8100364) in space group Pbca."]}, "run_times": {"this_property": ["HSE06 single point with band energies (32 atoms, 3×3×3 k-mesh, bands at 8 k-points): 28 s on 16 vCPUs (AMD EPYC).", "r²SCAN single point with independent-particle optics (32 atoms, 36 k-points, 18-point k-mesh for the optics, 311 bands, k·p interpolation between the k-points): 5.1 min on 4 vCPUs (Intel Xeon).", "r²SCAN single point with independent-particle optics (32 atoms, 36 k-points, 1 k-point for the optics, 127 empty bands): 90 s on 4 vCPUs (Intel Xeon).", "Together these used 34 vCPU-minutes."]}}